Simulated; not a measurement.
{"formula": "Sr2Ca13", "space_group": "P-1", "property": "electric field gradients and quadrupole couplings", "method": {"name": "r²SCAN", "program": "dft", "known_error": "In our tests on 74 crystals, 83 quadrupole couplings of various elements lay typically 10% from the measured ones, and within 25% four times in five, though small ones can be far off."}, "caution": "Some of these results are doubtful; see the notes after them.", "structure": {"cell": {"a": 6.897, "b": 9.766, "c": 10.548, "alpha": 107.98, "beta": 96.12, "gamma": 90.22}, "sites": [["Sr", "2i", 0.0666, 0.1369, 0.3998], ["Ca", "1a", 0, 0, 0], ["Ca", "2i", 0.1349, 0.273, 0.8086], ["Ca", "2i", 0.1995, 0.4045, 0.1992], ["Ca", "2i", 0.274, 0.5361, 0.6026], ["Ca", "2i", 0.3334, 0.6676, 0.9978], ["Ca", "2i", 0.4044, 0.7969, 0.3935], ["Ca", "2i", 0.4675, 0.9348, 0.8033]], "relaxed_in": "r²SCAN", "starting_structure": "a calculated one from the Alexandria database"}, "values": {"sites": null}, "ground_state": {"method": "r²SCAN", "program": "dft", "energy_above_hull_meV_per_atom": 12, "magnetic_order": "none"}, "notes_on_the_results": {"notes": ["The gradients are for atoms at rest. Vzz is the tensor's principal value of largest size, in 10²¹ V/m², and η its asymmetry. C_Q is the size of eQVzz/h, for ⁴³Ca, which has spin 7/2 and Q = −40.8 mb (Stone, IAEA, INDC(NDS)-0833, 2021). A site's number counts its element's sites in the structure's order. None is given as a value, since a gradient at Ca didn't settle.", "At Ca1, Vzz = +0.49 at 46° to its shortest bond (to Ca) and η = 0.24, so ⁴³Ca has C_Q = 0.479 MHz and its highest NQR line at 0.102 MHz. A coarser mesh of k-points changes it by 11%.", "The gradient at Ca2 didn't settle, since its Vzz of about −0.16 changes by 0.05 on a coarser mesh of k-points.", "The gradient at Ca3 didn't settle, since its Vzz of about +0.09 changes by 0.04 on a coarser mesh of k-points.", "At Ca4, Vzz = +0.33 at 60° to its shortest bond (to Ca) and η = 0.74, so ⁴³Ca has C_Q = 0.323 MHz and its highest NQR line at 0.065 MHz. A coarser mesh of k-points changes it by 12%.", "At Ca5, Vzz = −0.22 at 55° to its shortest bond (to Ca) and η = 0.48, so ⁴³Ca has C_Q = 0.216 MHz and its highest NQR line at 0.045 MHz. A coarser mesh of k-points changes it by 18%.", "At Ca6, Vzz = +0.20 at 81° to its shortest bond (to Ca) and η = 0.48, so ⁴³Ca has C_Q = 0.197 MHz and its highest NQR line at 0.041 MHz. A coarser mesh of k-points changes it by 21%.", "At Ca7, Vzz = −0.33 at 81° to its shortest bond (to Ca) and η = 0.91, so ⁴³Ca has C_Q = 0.321 MHz and its highest NQR line at 0.063 MHz. A coarser mesh of k-points changes it by 13%.", "Vzz at other sites: Sr −0.72.", "At another element's site that isn't called unsure, a coarser mesh of k-points may change the gradient by up to a quarter, or by 0.04 × 10²¹ V/m² where it is small."]}, "run_times": {"this_property": ["r²SCAN single point with electric field gradients, 2 runs (15 atoms): 24 s (140 k-points) and 39 s (300 k-points) on 16 vCPUs (AMD EPYC)."]}}